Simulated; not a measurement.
{"formula": "Sr2PtIn2", "space_group": "C2/m", "property": "surface energy and work function", "of": {"face": "(0 0 1)", "termination": "In, with Sr at 0.08 Å beneath it as cut"}, "method": {"name": "r²SCAN on a slab", "program": "dft", "known_error": "In our r²SCAN tests, work functions were 0.2 eV too low on average and up to 0.7 (37 faces of 16 crystals), and five elements' mean surface energies within 21% of measurement; compounds' are untested."}, "notes": ["The surface stress is rough: in our test on one face of a metal, it went from 0.8 to 1.9 N/m with the mesh and the thickness.", "The cut breaks 15.1 Sr–In (3.56 Å) and 3.8 In–In (3.04 Å) bonds per nm², for the two new faces together.", "The slab is bare and stoichiometric. A learned potential (PET-OMat) chose its cut and starting positions, from which r²SCAN relaxed it. A reconstruction may have been missed, and no other thickness was tried.", "The values leave out spin–orbit coupling."], "structure": {"cell": {"a": 11.931, "b": 4.449, "c": 12.098, "beta": 113.84}, "sites": [["Sr", "4i", 0.0092, 0, 0.1649], ["Sr", "4i", 0.1927, 0, 0.6228], ["Pt", "4i", 0.3057, 0, 0.1762], ["In", "4i", 0.3161, 0, 0.9444], ["In", "4i", 0.4778, 0, 0.6152]], "relaxed_in": "r²SCAN", "starting_structure": "a calculated one from the Alexandria database", "slab": {"atoms": 10, "thickness_A": 11.1, "surface_cell": {"a": 4.45, "b": 6.37, "gamma": 110.5}}}, "values": {"surface_energy_J_per_m2": 0.67, "work_function_eV": 3.12, "tensile_surface_stress_averaged_over_directions_N_per_m": 0.0, "outer_atoms_move_out_from_slab_middle_A": {"In": -0.1}}, "ground_state": {"method": "r²SCAN", "program": "dft", "energy_above_hull_meV_per_atom": 35, "magnetic_order": "none"}, "notes_on_the_results": {"notes": ["Another cut of this face gives 0.74 J/m²."]}, "run_times": {"this_property": ["The learned potential PET-OMat, first guess at the structure, which DFT may not use (10 atoms): 8 s on 4 vCPUs (AMD EPYC).", "The learned potential PET-OMat, screening and relaxations of candidate slabs, 3 runs (at most 112 atoms): from 54 s (1 face) to 2.6 min (14 faces) on 16 vCPUs, summing to 4.5 min.", "r²SCAN relaxation in a fixed cell, 4 runs (cell with vacuum): from 15 s (10 atoms, 81 k-points, 4 steps) to 2.3 min (30 atoms, 36 k-points, 5 steps) on 16 vCPUs (Intel Xeon), summing to 4.2 min.", "r²SCAN single point, 7 runs: from 19 s (10 atoms, 169 k-points, cell with vacuum) to 70 s (10 atoms, 780 k-points) on 16 vCPUs, summing to 5.0 min.", "Together these used 3.7 vCPU-hours.", "These runs were for 4 cuts of its faces together."]}}